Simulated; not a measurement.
{"formula": "Rb3CdFe2F9", "space_group": "C2", "property": "band gap", "method": {"name": "HSE06, without phonons or spin–orbit coupling", "program": "dft", "known_error": "In our tests on 44 magnetic insulators of 3d metals, HSE06 missed the measured gap, mostly an edge of absorption, by 0.7 eV on average, and was usually too wide."}, "notes": ["Excitations within a partly filled d shell can absorb light far below this gap.", "Coordinates of k are in the reciprocal axes of the conventional cell.", "The remaining notes are on the crystal's structure and ground state.", "r²SCAN+U can choose the wrong magnetic order, or give one to a crystal that really has none.", "With a U, an order of the d orbitals can distort a crystal far more than it really does."], "structure": {"cell": {"a": 10.463, "b": 5.99, "c": 7.364, "beta": 90.65}, "sites": [["Rb", "2a", 0, 0, 0], ["Rb", "4c", 0.1659, 0.4927, 0.3326], ["Cd", "2b", 0, 0.9913, 0.5], ["Fe", "4c", 0.1672, 0.496, 0.8417], ["F", "2a", 0, 0.5024, 0], ["F", "4c", 0.0867, 0.2482, 0.6758], ["F", "4c", 0.0889, 0.7293, 0.6772], ["F", "4c", 0.1701, 0.9913, 0.325], ["F", "4c", 0.2483, 0.26, 0.9997]], "relaxed_in": "r²SCAN+U (U = 2.5 eV on Fe)", "starting_structure": "a calculated one from the Alexandria database"}, "values": {"band_gap_eV": 3.08, "gap_type": "indirect, but nearly direct", "valence_top_at": "zone-boundary point k = (0.5, 0.5, −0.5)", "conduction_bottom_at": "Γ", "least_direct_gap_eV": 3.1, "least_direct_gap_at": "Γ", "sizes_of_the_largest_moments_within_atomic_spheres_μB": {"Fe": 3.45}}, "ground_state": {"method": "r²SCAN+U", "program": "dft", "energy_above_hull_meV_per_atom": 1, "band_gap_eV": 2.48, "magnetic_order": "antiferromagnetic"}, "notes_on_the_results": {"notes": ["The remaining notes are on the crystal's structure and ground state.", "The crystal's relaxation began in space group P-3m1 with 15 atoms in the primitive cell, and didn't keep that symmetry."]}, "run_times": {"this_property": ["HSE06 single point with band energies (15 atoms, 36 k-points, bands at 5 k-points, spin-polarised): 2.0 min on 16 vCPUs (Intel Xeon)."]}}